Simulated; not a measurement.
{"formula": "TcPO5", "space_group": "C2/c", "property": "refractive index and optical absorption", "method": {"name": "r²SCAN by independent particles, moved to HSE06's gap, without excitons, local fields, phonons or spin–orbit coupling", "program": "dft", "known_error": "We have no test on magnets, and in our tests on 54 other crystals with direct gaps over 1.2 eV, it missed the refractive index measured below the gap by 3% on average."}, "notes": ["The onsets share the error of HSE06's gap. In our one test on a magnet of a 4d or 5d metal HSE06's gap was about 2 eV wider than the measured one, and in 44 magnetic insulators of 3d metals it missed by 0.7 eV on average.", "Coordinates of k are in the reciprocal axes of the conventional cell.", "The remaining notes are on the crystal's structure and ground state.", "r²SCAN can choose the wrong magnetic order, or give one to a crystal that really has none."], "caution": "Some of these results are doubtful; see the notes after them.", "structure": {"cell": {"a": 12.175, "b": 12.625, "c": 5.215, "beta": 89.93}, "sites": [["Tc", "8f", 0.1485, 0.0968, 0.2525], ["P", "8f", 0.1182, 0.2717, 0.7748], ["O", "4e", 0, 0.077, 0.25], ["O", "4e", 0, 0.6745, 0.25], ["O", "8f", 0.1268, 0.1852, 0.5786], ["O", "8f", 0.129, 0.2325, 0.0497], ["O", "8f", 0.1694, 0.0187, 0.965], ["O", "8f", 0.1942, 0.3655, 0.7251]], "relaxed_in": "r²SCAN", "starting_structure": "a guess, made by putting other elements into another crystal's structure, and relaxing or resizing it with learned potentials"}, "values": {"refractive_index_at_long_wavelengths": 2.8, "electronic_permittivity": 7.83, "refractive_index_at_589_nm": 4.29, "refractive_index_at_589_nm_by_polarisation": {"along b": 3.43, "at 6° from c": 4.05, "nearly perpendicular to the bc plane": 5.21}, "birefringence_at_long_wavelengths": 0.437, "birefringence_at_589_nm": 1.782, "abbe_number": null, "onset_of_direct_absorption_at_1_per_μm_eV": 1.27, "onset_above_band_gap_eV": 0.05, "onset_of_direct_absorption_at_10_per_μm_eV": 1.3, "direct_absorption_at_589_nm_per_μm": 15, "efficiency_of_an_ideal_solar_cell_0.5_μm_thick_by_direct_absorption_percent": 31.2}, "ground_state": {"method": "r²SCAN", "program": "dft", "energy_above_hull_meV_per_atom": 0, "magnetic_order": "antiferromagnetic"}, "notes_on_the_results": {"notes": ["Every transition is moved up by 0.94 eV, which makes the least direct gap 1.27 eV, as in HSE06. The band gap in HSE06 is 1.22 eV, and without phonons nothing is absorbed between the two.", "The transition across r²SCAN's least direct gap, at the zone-boundary point k = (0.5, 0.5, 0.5), is weak: its Kane energy 2|p|²/m is 0.03 eV, as a mean over polarisations. No transition at that point up to 3.0 eV higher has a mean Kane energy of 1 eV. But absorption is strong just above that gap, so the transition across the least direct gap doesn't describe the edge.", "The polarisations' onsets lie close together: their spread, from where one reaches 1 per μm to where all do, is 0.01 eV.", "Up to 8 eV, the mean ε₂, smoothed by 0.1 eV, has 6 peaks, of which the lowest in energy and the most prominent are 4.3 at 1.4 eV, 21 at 2.4 eV, 2.4 at 3.6 eV and 4.8 at 4.8 eV.", "Light of 589 nm lies above the direct gap, so the index there is the real part of a complex one, which we haven't tested and which can change fast with the wavelength. The mean index doesn't rise from 656 nm to 486, where it is 3.40 and 2.63, so it has no Abbe number.", "Sunlight (AM1.5G) offers 38.8 mA/cm² above the band gap of 1.22 eV, of which a film 500 nm thick on a mirror, with no reflection at its front, absorbs 36.5. With only the radiative loss of a perfect absorber with that gap, a film's efficiency would be 31.2%. That is as uncertain as the absorption near the edge.", "The shift exceeds the gap that it corrects, so the strength of the absorption near the edge is uncertain. Where that absorption is strong, the index is uncertain too, even at long wavelengths. In a magnet one shift for all transitions is crude, and those within an ion's own shell, which colour many such crystals, are missing.", "HSE06 can hold up moments and open a false gap in a compound of a 4d or 5d metal that is really a metal, as many ruthenates and molybdates are.", "The remaining notes are on the crystal's structure and ground state.", "Without a U, the gap in r²SCAN of a compound with moments on an open d shell can be several times too narrow."]}, "run_times": {"this_property": ["HSE06 single point with band energies (28 atoms, 16 k-points, bands at 3 k-points, spin-polarised): 3.6 min on 16 vCPUs (Intel Xeon).", "r²SCAN single point with independent-particle optics (28 atoms, 90 k-points, 45-point k-mesh for the optics, 205 bands, k·p interpolation between the k-points, spin-polarised): 1.8 min on 16 vCPUs (Intel Xeon).", "r²SCAN single point with independent-particle optics (28 atoms, 90 k-points, 1 k-point for the optics, 53 empty bands, spin-polarised): 77 s on 16 vCPUs (AMD EPYC).", "Together these used 1.8 vCPU-hours."]}}